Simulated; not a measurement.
{"formula": "AgF", "space_group": "Fm-3m", "property": "phonon-limited electrical resistivity", "method": {"name": "An attempt at harmonic phonons and their coupling to the electrons by linear response in r²SCAN, without spin–orbit coupling", "program": "dft", "known_error": "In our tests, several metals that have been made had an imaginary phonon in PBEsol, and of the 48 that didn't, three had one in r²SCAN."}, "notes": ["The remaining notes are on the crystal's structure and ground state.", "A real form can lie above another if it is made at high pressure or temperature. DFT can also misrank two forms, as r²SCAN puts rutile above anatase, and hcp Co above bcc.", "r²SCAN puts Cu's and Ag's filled d levels too high, so such a compound's gap is typically 1 to 2 eV too narrow, and can close."], "values": {"resistivity_300K_microohm_cm": null}, "structure": {"cell": {"a": 4.921}, "sites": [["Ag", "4a", 0, 0, 0], ["F", "4b", 0.5, 0.5, 0.5]], "relaxed_in": "r²SCAN", "starting_structure": "a measured one from the Crystallography Open Database"}, "ground_state": {"method": "r²SCAN", "program": "dft", "energy_above_hull_meV_per_atom": 20, "magnetic_order": "none"}, "notes_on_the_results": {"notes": ["No value is given. In r²SCAN it has an imaginary harmonic phonon, of 2.5i meV at q = (0.5, 0.5, 0) in the reciprocal axes of the cell that is given, but the energy's curvature along that mode is only −0.089 eV/Å². That is small enough to be an error of the meshes or the functional. In that phonon, F has 54% of the atoms' mean square displacement and Ag 46%. Of the mean square motion between F and its nearest neighbours (Ag), nearly all is across the bonds. The run stops at the first phonon past about 2.5i meV, so any that it hadn't reached may be more strongly imaginary. There were 2 runs, in which the phonons' mesh, the k-points and the Fermi surface's mesh stood for supercells of the following widths. At 14, 42 and 118 Å, a calculated phonon was imaginary, at 2.5i meV. At 14, 56 and 118 Å, the same happened.", "The remaining notes are on the crystal's structure and ground state.", "The crystal lies 20 meV per atom above another structure of this formula, one from our own calculations in space group P6_3/mmc."]}, "run_times": {"this_property": ["r²SCAN single point (2 atoms, 7×7×7 k-mesh): 3 s on 4 vCPUs (Intel Xeon Platinum 8488C).", "r²SCAN relaxation, 2 runs (2 atoms, 2 steps): 6 s (14×14×14 k-mesh) and 14 s (19×19×19 k-mesh) on 4 vCPUs.", "r²SCAN DFPT electron–phonon coupling with its ground state, Boltzmann resistivity and Eliashberg equations, stopped early after an imaginary phonon, 2 runs (2 atoms, 4×4×4 q-mesh): 6.3 min (12×12×12 k-mesh) and 18 min (16×16×16 k-mesh) on 16 vCPUs.", "Together these used 6.4 vCPU-hours."]}}